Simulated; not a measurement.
{"material": "monolayer SnS₂ on Ti(0001)", "family": "contacts to monolayer semiconductors", "design": {"channel": "SnS2", "contact": "Ti", "face": null}, "system": "monolayer SnS₂ on Ti(0001)", "channel": "SnS₂", "contact": "Ti", "contact_structure": "hcp", "contact_face": "(0001)", "method": "One unstrained sheet on a slab of the contact, relaxed in r²SCAN+rVV10 by our DFT code, with 0.1 eV of Gaussian smearing, from a structure that the learned potential PET-MAD had chosen and relaxed. The free sheet's HSE06 band edges, with spin–orbit shifts from r²SCAN in VASP, are placed by the electrostatic potential at the sheet's innermost atoms. The values are the cells' weighted mean.", "check_against_measurements": {"summary": "Against published spectra of 18 monolayers on clean conductors (such as those of Bruix et al.), hole barriers were 0.20 eV off (root mean square, and 0.64 at worst), and the change from one channel to another 0.13 eV off, while three monolayer transistors' electron barriers (Xing et al. and Liu et al.) were 0.16 to 0.63 eV under the calculated ones. The change from one contact to another is much less sure: in those spectra it was 0.23 eV off, no better than predicting no change (0.20), and in devices, mostly of thicker flakes that were calculated as one sheet, it was 0.34 eV off against 0.42, a gain that rests on one laboratory's series, with only 5 of 14 large calculated changes measured at half their size or more. One more measured contact gave no result, as its relaxation didn't settle. A later comparison, with one spectrum each of MoSSe, WSSe, PtTe₂, phosphorene, arsenene and PbI₂ (such as that of Sakano et al.), was worse: their hole barriers were 0.38 eV off (0.73 for phosphorene), and a change of channel 0.41 eV, against 0.73 for predicting none. Beyond those, only the dichalcogenides of Mo and W, PtSe₂, InSe and GaSe were compared. The other properties, the metallic compounds and most of the other contacts weren't.", "properties": {"electron barrier": {"bar": "missed, with an error of 0.23 eV in a change of contact in spectra, against 0.20 for predicting no change, though it met the bar in devices and, over all the spectra, for a change of channel", "least_change_taken_as_resolved": "0.45 eV"}, "hole barrier": {"bar": "missed, with an error of 0.23 eV in a change of contact in spectra, against 0.20 for predicting no change, though it met the bar in devices and, over all the spectra, for a change of channel", "least_change_taken_as_resolved": "0.45 eV"}}, "failed": {"a barrier's change between two contacts, against spectra": "an error in a change of 0.23 eV, against a bar of 0.40 and 0.20 for predicting no change, though it beat that against devices"}}, "limits": "This is an ideal, clean and static contact to an undoped sheet, unlike a metal that is evaporated straight onto one. The free sheet's edges are moved rigidly, which leaves out the contact's screening of the gap and the mixing of their states. Barriers read from transistors can be far lower. Only pure Fe, Co and Ni have spin, and no charge density wave is looked for, though a contact's free top layer can relax into one. The sheet can shift one thin slab's work function by up to about 0.3 eV.", "caution": "Some of these results are doubtful; see the notes after them.", "definitions": "The electron barrier is the sheet's conduction edge less the Fermi level, and the hole barrier the Fermi level less its valence edge. The spacing is between the two facing planes of atoms. The work of separation parts the two without letting either relax.", "free_sheet": {"structure": "1T", "lattice_A": [3.655, 3.655], "ionisation_energy_eV": 7.399, "electron_affinity_eV": 4.935}, "values": {"electron_barrier_eV": 1.103, "hole_barrier_eV": 1.361, "work_function_of_slab_underside_eV": 4.681, "vacuum_level_change_on_adding_sheet_eV": 1.395, "rigid_work_of_separation_J_per_m2": 9.192, "spacing_between_outer_planes_A": 1.521}, "cells": [{"contact_thickness": "4 planes", "contact_strains": [-0.0078, -0.0078], "area_A2": 138.85, "weight": 0.5, "values": {"electron_barrier_eV": 1.132, "hole_barrier_eV": 1.332, "work_function_of_slab_underside_eV": 4.695, "vacuum_level_change_on_adding_sheet_eV": 1.409, "rigid_work_of_separation_J_per_m2": 9.127, "spacing_between_outer_planes_A": 1.536}, "largest_force_eV_per_A": 0.028, "structure_from_learned_potential": {"cell_A": [[-0.0, 12.662, 0.0], [-10.966, -6.331, 0.0], [0.0, 0.0, 27.575]], "symbols": ["Sn", "S", "S", "Sn", "S", "S", "Sn", "S", "S", "Sn", "S", "S", "Sn", "S", "S", "Sn", "S", "S", "Sn", "S", "S", "Sn", "S", "S", "Sn", "S", "S", "Sn", "S", "S", "Sn", "S", "S", "Sn", "S", "S", "Ti", "Ti", "Ti", "Ti", "Ti", "Ti", "Ti", "Ti", "Ti", "Ti", "Ti", "Ti", "Ti", "Ti", "Ti", "Ti", "Ti", "Ti", "Ti", "Ti", "Ti", "Ti", "Ti", "Ti", "Ti", "Ti", "Ti", "Ti", "Ti", "Ti", "Ti", "Ti", "Ti", "Ti", "Ti", "Ti", "Ti", "Ti", "Ti", "Ti", "Ti", "Ti", "Ti", "Ti", "Ti", "Ti", "Ti", "Ti", "Ti", "Ti", "Ti", "Ti", "Ti", "Ti", "Ti", "Ti", "Ti", "Ti", "Ti", "Ti", "Ti", "Ti", "Ti", "Ti", "Ti", "Ti", "Ti", "Ti", "Ti", "Ti", "Ti", "Ti", "Ti", "Ti", "Ti", "Ti"], "positions_A": [[-17.328, -0.101, 19.055], [-17.294, 2.079, 20.406], [-15.081, 1.006, 15.45], [-13.656, -0.117, 18.994], [-13.68, 2.084, 20.318], [-11.841, 1.093, 15.454], [-15.52, 3.029, 18.786], [-15.506, 5.229, 20.113], [-13.604, 4.169, 15.586], [-17.394, 6.35, 18.785], [-17.316, 8.358, 20.41], [-15.404, 6.868, 15.574], [-11.766, 3.107, 18.946], [-11.857, 5.229, 20.395], [-10.167, 4.674, 15.465], [-13.579, 6.355, 18.845], [-13.677, 8.36, 20.472], [-11.884, 7.41, 15.412], [-15.471, 9.466, 19.014], [-15.481, 11.555, 20.516], [-13.672, 10.102, 15.477], [-8.218, 3.153, 19.071], [-8.179, 5.235, 20.575], [-6.416, 3.156, 15.462], [-9.952, 6.3, 19.05], [-9.993, 8.412, 20.515], [-7.878, 7.748, 15.48], [-11.831, 9.451, 19.057], [-11.84, 11.562, 20.523], [-10.101, 10.529, 15.783], [-8.2, 9.416, 18.964], [-8.151, 11.572, 20.355], [-6.316, 10.567, 15.456], [-10.058, 12.643, 19.021], [-10.026, 14.727, 20.53], [-8.684, 13.635, 15.525], [-9.927, -4.01, 14.396], [-7.19, -3.371, 13.747], [-8.496, -1.114, 14.367], [-10.281, 1.009, 13.756], [-5.611, -0.584, 13.844], [-7.149, 1.486, 13.796], [-8.842, 3.184, 14.386], [-2.737, -0.278, 14.122], [-4.417, 2.347, 14.181], [-6.386, 4.468, 13.623], [-8.456, 6.047, 14.029], [0.022, -0.22, 13.725], [-1.685, 2.488, 13.742], [-3.8, 5.16, 13.991], [-5.889, 7.118, 14.047], [-0.821, 5.09, 14.384], [-2.458, 7.347, 13.764], [-4.208, 9.609, 14.077], [-0.977, 9.75, 14.131], [-10.004, -1.999, 11.6], [-7.118, -1.666, 11.6], [-8.849, 0.666, 11.6], [-10.581, 2.999, 11.6], [-5.964, 1.0, 11.6], [-7.695, 3.332, 11.6], [-9.427, 5.665, 11.6], [-3.078, 1.333, 11.6], [-4.81, 3.665, 11.6], [-6.541, 5.998, 11.6], [-8.272, -4.332, 11.6], [-0.192, 1.666, 11.6], [-1.924, 3.998, 11.6], [-3.655, 6.331, 11.6], [-5.387, 8.664, 11.6], [-0.77, 6.664, 11.6], [-2.501, 8.997, 11.6], [-4.232, -1.333, 11.6], [-1.347, 11.662, 11.6], [-9.811, -3.665, 9.2], [-6.926, -3.332, 9.2], [-8.657, -1.0, 9.2], [-10.388, 1.333, 9.2], [-5.771, -0.666, 9.2], [-7.503, 1.666, 9.2], [-9.234, 3.998, 9.2], [-2.886, -0.333, 9.2], [-4.617, 1.999, 9.2], [-6.348, 4.332, 9.2], [-8.08, 6.664, 9.2], [0.0, 0.0, 9.2], [-1.731, 2.332, 9.2], [-3.463, 4.665, 9.2], [-5.194, 6.997, 9.2], [-0.577, 4.998, 9.2], [-2.309, 7.331, 9.2], [-4.04, 9.663, 9.2], [-1.154, 9.996, 9.2], [-10.004, -1.999, 7.0], [-7.118, -1.666, 7.0], [-8.849, 0.666, 7.0], [-10.581, 2.999, 7.0], [-5.964, 1.0, 7.0], [-7.695, 3.332, 7.0], [-9.427, 5.665, 7.0], [-3.078, 1.333, 7.0], [-4.81, 3.665, 7.0], [-6.541, 5.998, 7.0], [-8.272, -4.332, 7.0], [-0.192, 1.666, 7.0], [-1.924, 3.998, 7.0], [-3.655, 6.331, 7.0], [-5.387, 8.664, 7.0], [-0.77, 6.664, 7.0], [-2.501, 8.997, 7.0], [-4.232, -1.333, 7.0], [-1.347, 11.662, 7.0]]}, "structure_after_dft": {"cell_A": [[-0.0, 12.662, 0.0], [-10.966, -6.331, 0.0], [0.0, 0.0, 27.575]], "symbols": ["Sn", "S", "S", "Sn", "S", "S", "Sn", "S", "S", "Sn", "S", "S", "Sn", "S", "S", "Sn", "S", "S", "Sn", "S", "S", "Sn", "S", "S", "Sn", "S", "S", "Sn", "S", "S", "Sn", "S", "S", "Sn", "S", "S", "Ti", "Ti", "Ti", "Ti", "Ti", "Ti", "Ti", "Ti", "Ti", "Ti", "Ti", "Ti", "Ti", "Ti", "Ti", "Ti", "Ti", "Ti", "Ti", "Ti", "Ti", "Ti", "Ti", "Ti", "Ti", "Ti", "Ti", "Ti", "Ti", "Ti", "Ti", "Ti", "Ti", "Ti", "Ti", "Ti", "Ti", "Ti", "Ti", "Ti", "Ti", "Ti", "Ti", "Ti", "Ti", "Ti", "Ti", "Ti", "Ti", "Ti", "Ti", "Ti", "Ti", "Ti", "Ti", "Ti", "Ti", "Ti", "Ti", "Ti", "Ti", "Ti", "Ti", "Ti", "Ti", "Ti", "Ti", "Ti", "Ti", "Ti", "Ti", "Ti", "Ti", "Ti", "Ti", "Ti"], "positions_A": [[-17.349, -0.092, 18.781], [-17.317, 2.06, 20.181], [-15.118, 0.974, 15.551], [-13.645, -0.095, 18.774], [-13.687, 2.078, 20.145], [-11.874, 1.078, 15.54], [-15.52, 3.104, 18.657], [-15.509, 5.229, 20.107], [-13.595, 4.19, 15.574], [-17.384, 6.334, 18.74], [-17.329, 8.397, 20.282], [-15.369, 6.903, 15.599], [-11.784, 3.127, 18.774], [-11.843, 5.233, 20.254], [-10.164, 4.691, 15.548], [-13.625, 6.314, 18.736], [-13.682, 8.384, 20.271], [-11.839, 7.449, 15.512], [-15.505, 9.446, 18.804], [-15.499, 11.573, 20.255], [-13.694, 10.15, 15.507], [-8.226, 3.137, 18.878], [-8.178, 5.252, 20.338], [-6.438, 3.149, 15.524], [-9.986, 6.326, 18.859], [-10.013, 8.421, 20.345], [-7.928, 7.78, 15.521], [-11.832, 9.467, 18.856], [-11.866, 11.565, 20.344], [-10.183, 10.572, 15.574], [-8.233, 9.476, 18.814], [-8.168, 11.576, 20.291], [-6.362, 10.629, 15.538], [-10.041, 12.621, 18.88], [-10.038, 14.728, 20.348], [-8.674, 13.602, 15.582], [-9.882, -4.032, 14.288], [-7.134, -3.337, 13.775], [-8.468, -1.095, 14.288], [-10.32, 1.063, 13.843], [-5.585, -0.584, 13.883], [-7.152, 1.524, 13.828], [-8.858, 3.197, 14.452], [-2.769, -0.288, 14.046], [-4.433, 2.29, 14.07], [-6.416, 4.477, 13.706], [-8.487, 6.023, 14.107], [-0.008, -0.221, 13.795], [-1.721, 2.458, 13.818], [-3.859, 5.196, 14.061], [-5.923, 7.154, 14.145], [-0.905, 5.102, 14.167], [-2.498, 7.418, 13.835], [-4.172, 9.642, 14.04], [-0.995, 9.826, 14.063], [-10.004, -1.999, 11.649], [-7.118, -1.666, 11.649], [-8.849, 0.666, 11.649], [-10.581, 2.999, 11.649], [-5.964, 1.0, 11.649], [-7.695, 3.332, 11.649], [-9.427, 5.665, 11.649], [-3.078, 1.333, 11.649], [-4.81, 3.665, 11.649], [-6.541, 5.998, 11.649], [-8.272, -4.332, 11.649], [-0.192, 1.666, 11.649], [-1.924, 3.998, 11.649], [-3.655, 6.331, 11.649], [-5.387, 8.664, 11.649], [-0.77, 6.664, 11.649], [-2.501, 8.997, 11.649], [-4.232, -1.333, 11.649], [-1.347, 11.662, 11.649], [-9.811, -3.665, 9.254], [-6.926, -3.332, 9.254], [-8.657, -1.0, 9.254], [-10.388, 1.333, 9.254], [-5.771, -0.666, 9.254], [-7.503, 1.666, 9.254], [-9.234, 3.998, 9.254], [-2.886, -0.333, 9.254], [-4.617, 1.999, 9.254], [-6.348, 4.332, 9.254], [-8.08, 6.664, 9.254], [0.0, 0.0, 9.254], [-1.731, 2.332, 9.254], [-3.463, 4.665, 9.254], [-5.194, 6.997, 9.254], [-0.577, 4.998, 9.254], [-2.309, 7.331, 9.254], [-4.04, 9.663, 9.254], [-1.154, 9.996, 9.254], [-10.004, -1.999, 7.084], [-7.118, -1.666, 7.084], [-8.849, 0.666, 7.084], [-10.581, 2.999, 7.084], [-5.964, 1.0, 7.084], [-7.695, 3.332, 7.084], [-9.427, 5.665, 7.084], [-3.078, 1.333, 7.084], [-4.81, 3.665, 7.084], [-6.541, 5.998, 7.084], [-8.272, -4.332, 7.084], [-0.192, 1.666, 7.084], [-1.924, 3.998, 7.084], [-3.655, 6.331, 7.084], [-5.387, 8.664, 7.084], [-0.77, 6.664, 7.084], [-2.501, 8.997, 7.084], [-4.232, -1.333, 7.084], [-1.347, 11.662, 7.084]]}}, {"contact_thickness": "5 planes", "contact_strains": [-0.0078, -0.0078], "area_A2": 138.85, "weight": 0.5, "values": {"electron_barrier_eV": 1.074, "hole_barrier_eV": 1.389, "work_function_of_slab_underside_eV": 4.667, "vacuum_level_change_on_adding_sheet_eV": 1.381, "rigid_work_of_separation_J_per_m2": 9.258, "spacing_between_outer_planes_A": 1.506}, "largest_force_eV_per_A": 0.018, "structure_from_learned_potential": {"cell_A": [[-0.0, 12.662, 0.0], [-10.966, -6.331, 0.0], [0.0, 0.0, 29.923]], "symbols": ["Sn", "S", "S", "Sn", "S", "S", "Sn", "S", "S", "Sn", "S", "S", "Sn", "S", "S", "Sn", "S", "S", "Sn", "S", "S", "Sn", "S", "S", "Sn", "S", "S", "Sn", "S", "S", "Sn", "S", "S", "Sn", "S", "S", "Ti", "Ti", "Ti", "Ti", "Ti", "Ti", "Ti", "Ti", "Ti", "Ti", "Ti", "Ti", "Ti", "Ti", "Ti", "Ti", "Ti", "Ti", "Ti", "Ti", "Ti", "Ti", "Ti", "Ti", "Ti", "Ti", "Ti", "Ti", "Ti", "Ti", "Ti", "Ti", "Ti", "Ti", "Ti", "Ti", "Ti", "Ti", "Ti", "Ti", "Ti", "Ti", "Ti", "Ti", "Ti", "Ti", "Ti", "Ti", "Ti", "Ti", "Ti", "Ti", "Ti", "Ti", "Ti", "Ti", "Ti", "Ti", "Ti", "Ti", "Ti", "Ti", "Ti", "Ti", "Ti", "Ti", "Ti", "Ti", "Ti", "Ti", "Ti", "Ti", "Ti", "Ti", "Ti", "Ti", "Ti", "Ti", "Ti", "Ti", "Ti", "Ti", "Ti", "Ti", "Ti", "Ti", "Ti", "Ti", "Ti", "Ti", "Ti", "Ti", "Ti", "Ti", "Ti"], "positions_A": [[-15.076, 4.444, 21.349], [-15.061, 6.546, 22.826], [-12.982, 5.139, 17.832], [-11.386, 4.457, 21.386], [-11.419, 6.538, 22.892], [-9.428, 5.523, 17.975], [-13.21, 7.552, 21.351], [-13.239, 9.72, 22.729], [-11.309, 8.791, 17.787], [-15.082, 10.734, 21.257], [-15.046, 12.873, 22.684], [-13.138, 11.938, 17.982], [-9.584, 7.608, 21.455], [-9.605, 9.718, 22.923], [-8.153, 8.725, 17.872], [-11.344, 10.722, 21.308], [-11.406, 12.888, 22.692], [-9.779, 12.217, 17.814], [-13.225, 13.978, 21.241], [-13.245, 16.038, 22.79], [-11.302, 15.032, 17.756], [-5.975, 7.614, 21.329], [-5.916, 9.705, 22.83], [-4.136, 8.479, 17.85], [-7.794, 10.736, 21.414], [-7.751, 12.89, 22.812], [-6.631, 11.563, 17.983], [-9.534, 13.972, 21.312], [-9.574, 16.037, 22.847], [-7.241, 15.409, 17.801], [-5.91, 13.925, 21.35], [-5.903, 16.039, 22.808], [-3.582, 15.051, 17.794], [-7.751, 17.11, 21.389], [-7.731, 19.207, 22.877], [-5.704, 18.279, 17.767], [-9.73, -3.972, 16.094], [-6.194, -3.272, 16.879], [-8.463, -1.749, 16.408], [-10.36, 1.064, 16.067], [-5.599, -0.653, 15.99], [-7.813, 0.764, 16.8], [-9.301, 3.556, 16.698], [-3.15, 0.228, 16.419], [-5.292, 2.089, 16.317], [-6.592, 4.318, 16.082], [-7.791, 6.652, 16.677], [-0.196, 0.158, 16.712], [-1.919, 2.368, 16.086], [-3.688, 4.63, 16.49], [-5.066, 7.106, 16.094], [-0.519, 4.74, 16.526], [-2.214, 7.461, 16.516], [-3.59, 10.111, 16.288], [-1.008, 10.168, 16.098], [-10.004, -1.999, 13.945], [-7.118, -1.666, 13.945], [-8.849, 0.666, 13.945], [-10.581, 2.999, 13.945], [-5.964, 1.0, 13.945], [-7.695, 3.332, 13.945], [-9.427, 5.665, 13.945], [-3.078, 1.333, 13.945], [-4.81, 3.665, 13.945], [-6.541, 5.998, 13.945], [-8.272, -4.332, 13.945], [-0.192, 1.666, 13.945], [-1.924, 3.998, 13.945], [-3.655, 6.331, 13.945], [-5.387, 8.664, 13.945], [-0.77, 6.664, 13.945], [-2.501, 8.997, 13.945], [-4.232, -1.333, 13.945], [-1.347, 11.662, 13.945], [-9.811, -3.665, 11.604], [-6.926, -3.332, 11.604], [-8.657, -1.0, 11.604], [-10.388, 1.333, 11.604], [-5.771, -0.666, 11.604], [-7.503, 1.666, 11.604], [-9.234, 3.998, 11.604], [-2.886, -0.333, 11.604], [-4.617, 1.999, 11.604], [-6.348, 4.332, 11.604], [-8.08, 6.664, 11.604], [0.0, 0.0, 11.604], [-1.731, 2.332, 11.604], [-3.463, 4.665, 11.604], [-5.194, 6.997, 11.604], [-0.577, 4.998, 11.604], [-2.309, 7.331, 11.604], [-4.04, 9.663, 11.604], [-1.154, 9.996, 11.604], [-10.004, -1.999, 9.191], [-7.118, -1.666, 9.191], [-8.849, 0.666, 9.191], [-10.581, 2.999, 9.191], [-5.964, 1.0, 9.191], [-7.695, 3.332, 9.191], [-9.427, 5.665, 9.191], [-3.078, 1.333, 9.191], [-4.81, 3.665, 9.191], [-6.541, 5.998, 9.191], [-8.272, -4.332, 9.191], [-0.192, 1.666, 9.191], [-1.924, 3.998, 9.191], [-3.655, 6.331, 9.191], [-5.387, 8.664, 9.191], [-0.77, 6.664, 9.191], [-2.501, 8.997, 9.191], [-4.232, -1.333, 9.191], [-1.347, 11.662, 9.191], [-9.811, -3.665, 7.0], [-6.926, -3.332, 7.0], [-8.657, -1.0, 7.0], [-10.388, 1.333, 7.0], [-5.771, -0.666, 7.0], [-7.503, 1.666, 7.0], [-9.234, 3.998, 7.0], [-2.886, -0.333, 7.0], [-4.617, 1.999, 7.0], [-6.348, 4.332, 7.0], [-8.08, 6.664, 7.0], [0.0, 0.0, 7.0], [-1.731, 2.332, 7.0], [-3.463, 4.665, 7.0], [-5.194, 6.997, 7.0], [-0.577, 4.998, 7.0], [-2.309, 7.331, 7.0], [-4.04, 9.663, 7.0], [-1.154, 9.996, 7.0]]}, "structure_after_dft": {"cell_A": [[-0.0, 12.662, 0.0], [-10.966, -6.331, 0.0], [0.0, 0.0, 29.923]], "symbols": ["Sn", "S", "S", "Sn", "S", "S", "Sn", "S", "S", "Sn", "S", "S", "Sn", "S", "S", "Sn", "S", "S", "Sn", "S", "S", "Sn", "S", "S", "Sn", "S", "S", "Sn", "S", "S", "Sn", "S", "S", "Sn", "S", "S", "Ti", "Ti", "Ti", "Ti", "Ti", "Ti", "Ti", "Ti", "Ti", "Ti", "Ti", "Ti", "Ti", "Ti", "Ti", "Ti", "Ti", "Ti", "Ti", "Ti", "Ti", "Ti", "Ti", "Ti", "Ti", "Ti", "Ti", "Ti", "Ti", "Ti", "Ti", "Ti", "Ti", "Ti", "Ti", "Ti", "Ti", "Ti", "Ti", "Ti", "Ti", "Ti", "Ti", "Ti", "Ti", "Ti", "Ti", "Ti", "Ti", "Ti", "Ti", "Ti", "Ti", "Ti", "Ti", "Ti", "Ti", "Ti", "Ti", "Ti", "Ti", "Ti", "Ti", "Ti", "Ti", "Ti", "Ti", "Ti", "Ti", "Ti", "Ti", "Ti", "Ti", "Ti", "Ti", "Ti", "Ti", "Ti", "Ti", "Ti", "Ti", "Ti", "Ti", "Ti", "Ti", "Ti", "Ti", "Ti", "Ti", "Ti", "Ti", "Ti", "Ti", "Ti", "Ti"], "positions_A": [[-15.085, 4.476, 21.14], [-15.05, 6.568, 22.637], [-12.942, 5.228, 17.875], [-11.359, 4.477, 21.185], [-11.407, 6.554, 22.7], [-9.431, 5.591, 17.844], [-13.199, 7.567, 21.154], [-13.239, 9.738, 22.529], [-11.336, 8.805, 17.862], [-15.073, 10.753, 21.038], [-15.045, 12.892, 22.468], [-13.136, 11.991, 17.923], [-9.583, 7.621, 21.244], [-9.619, 9.723, 22.724], [-8.136, 8.768, 17.813], [-11.352, 10.755, 21.106], [-11.399, 12.914, 22.508], [-9.771, 12.234, 17.858], [-13.213, 13.99, 21.029], [-13.239, 16.06, 22.565], [-11.256, 15.105, 17.849], [-5.981, 7.644, 21.123], [-5.909, 9.724, 22.641], [-4.162, 8.555, 17.894], [-7.8, 10.757, 21.243], [-7.738, 12.901, 22.652], [-6.666, 11.561, 17.982], [-9.512, 13.997, 21.141], [-9.562, 16.061, 22.678], [-7.248, 15.435, 17.793], [-5.912, 13.924, 21.153], [-5.902, 16.06, 22.583], [-3.611, 15.03, 17.893], [-7.764, 17.135, 21.187], [-7.727, 19.227, 22.678], [-5.728, 18.317, 17.846], [-9.815, -3.903, 16.134], [-6.177, -3.253, 16.731], [-8.503, -1.698, 16.378], [-10.38, 1.093, 16.142], [-5.572, -0.604, 16.055], [-7.806, 0.805, 16.744], [-9.277, 3.56, 16.655], [-3.136, 0.284, 16.441], [-5.268, 2.153, 16.351], [-6.53, 4.359, 16.099], [-7.72, 6.708, 16.655], [-0.219, 0.158, 16.514], [-1.957, 2.445, 16.156], [-3.621, 4.665, 16.383], [-5.012, 7.112, 16.151], [-0.54, 4.847, 16.397], [-2.226, 7.466, 16.402], [-3.54, 10.169, 16.379], [-1.022, 10.168, 16.135], [-10.004, -1.999, 13.964], [-7.118, -1.666, 13.964], [-8.849, 0.666, 13.964], [-10.581, 2.999, 13.964], [-5.964, 1.0, 13.964], [-7.695, 3.332, 13.964], [-9.427, 5.665, 13.964], [-3.078, 1.333, 13.964], [-4.81, 3.665, 13.964], [-6.541, 5.998, 13.964], [-8.272, -4.332, 13.964], [-0.192, 1.666, 13.964], [-1.924, 3.998, 13.964], [-3.655, 6.331, 13.964], [-5.387, 8.664, 13.964], [-0.77, 6.664, 13.964], [-2.501, 8.997, 13.964], [-4.232, -1.333, 13.964], [-1.347, 11.662, 13.964], [-9.811, -3.665, 11.67], [-6.926, -3.332, 11.67], [-8.657, -1.0, 11.67], [-10.388, 1.333, 11.67], [-5.771, -0.666, 11.67], [-7.503, 1.666, 11.67], [-9.234, 3.998, 11.67], [-2.886, -0.333, 11.67], [-4.617, 1.999, 11.67], [-6.348, 4.332, 11.67], [-8.08, 6.664, 11.67], [0.0, 0.0, 11.67], [-1.731, 2.332, 11.67], [-3.463, 4.665, 11.67], [-5.194, 6.997, 11.67], [-0.577, 4.998, 11.67], [-2.309, 7.331, 11.67], [-4.04, 9.663, 11.67], [-1.154, 9.996, 11.67], [-10.004, -1.999, 9.273], [-7.118, -1.666, 9.273], [-8.849, 0.666, 9.273], [-10.581, 2.999, 9.273], [-5.964, 1.0, 9.273], [-7.695, 3.332, 9.273], [-9.427, 5.665, 9.273], [-3.078, 1.333, 9.273], [-4.81, 3.665, 9.273], [-6.541, 5.998, 9.273], [-8.272, -4.332, 9.273], [-0.192, 1.666, 9.273], [-1.924, 3.998, 9.273], [-3.655, 6.331, 9.273], [-5.387, 8.664, 9.273], [-0.77, 6.664, 9.273], [-2.501, 8.997, 9.273], [-4.232, -1.333, 9.273], [-1.347, 11.662, 9.273], [-9.811, -3.665, 7.102], [-6.926, -3.332, 7.102], [-8.657, -1.0, 7.102], [-10.388, 1.333, 7.102], [-5.771, -0.666, 7.102], [-7.503, 1.666, 7.102], [-9.234, 3.998, 7.102], [-2.886, -0.333, 7.102], [-4.617, 1.999, 7.102], [-6.348, 4.332, 7.102], [-8.08, 6.664, 7.102], [0.0, 0.0, 7.102], [-1.731, 2.332, 7.102], [-3.463, 4.665, 7.102], [-5.194, 6.997, 7.102], [-0.577, 4.998, 7.102], [-2.309, 7.331, 7.102], [-4.04, 9.663, 7.102], [-1.154, 9.996, 7.102]]}}], "notes_on_the_results": {"notes": ["in the first cell, the contact's top atoms have rearranged, by up to 0.96 Å over the learned potential's relaxation and DFT's, while the slab's underside was held flat, so the barriers and the step in the vacuum level include any change that this makes in the contact", "in the second cell, the contact's top atoms have rearranged, by up to 0.98 Å over the learned potential's relaxation and DFT's, while the slab's underside was held flat, so the barriers and the step in the vacuum level include any change that this makes in the contact", "a bond in the sheet has changed by over 10%, so the barriers only say where the free sheet's edges would lie"]}, "run_times": ["starting structure from the learned potential PET-MAD, 2 runs (112 to 131 atoms): 115 to 135 s each on 16 vCPUs (AMD EPYC).", "r²SCAN+rVV10 relaxation in our DFT code, 2 runs (112 to 131 atoms): 804 to 983 s each on 60 vCPUs (AMD EPYC, Intel Xeon).", "r²SCAN+rVV10 single point in our DFT code, 2 runs (112 to 131 atoms): 223 to 250 s each on 60 vCPUs (AMD EPYC).", "r²SCAN+rVV10 single points on the whole and its two parts in our DFT code, 2 runs (112 to 131 atoms): 334 to 410 s each on 60 vCPUs (AMD EPYC)."]}